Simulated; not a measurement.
{"formula": "La2(CN2)3", "space_group": "R-3c", "property": "refractive index and optical absorption", "method": {"name": "r²SCAN by independent particles, moved to HSE06's gap, without excitons, local fields, phonons or spin–orbit coupling", "program": "dft", "known_error": "In our tests on 54 crystals with direct gaps over 1.2 eV, it missed the refractive index measured below the gap by 3% on average, while Abbe numbers were about a quarter too high, and absorption near the edge was often only half the measured."}, "notes": ["Local fields, which are strong in a molecule or a molecular ion, would lower the index most along its bonds, and can halve the birefringence. r²SCAN misplaces the f levels of La, so the transitions from or to them are unreliable.", "The remaining notes are on the crystal's structure and ground state.", "The gap in r²SCAN is typically 20 to 30% too narrow, by our tests."], "values": {"refractive_index_at_long_wavelengths": 1.86, "electronic_permittivity": 3.46, "refractive_index_at_589_nm": 1.91, "refractive_index_at_589_nm_by_polarisation": {"across c": 1.71, "along c": 2.26}, "birefringence_at_long_wavelengths": 0.492, "birefringence_at_589_nm": 0.55, "abbe_number": 22, "onset_of_direct_absorption_at_1_per_μm_eV": 5.07, "onset_above_band_gap_eV": 0.12, "onset_of_direct_absorption_at_10_per_μm_eV": 5.17, "direct_absorption_at_589_nm_per_μm": 0, "efficiency_of_an_ideal_solar_cell_0.5_μm_thick_by_direct_absorption_percent": 0.0}, "structure": {"cell": {"a": 6.986, "c": 30.289}, "sites": [["La", "12c", 0, 0, 0.1603], ["C", "18e", 0.2794, 0, 0.25], ["N", "36f", 0.017, 0.4273, 0.9541]], "relaxed_in": "r²SCAN", "starting_structure": "a guess, made by putting other elements into another crystal's structure, and relaxing or resizing it with learned potentials"}, "ground_state": {"method": "r²SCAN", "program": "dft", "energy_above_hull_meV_per_atom": 47, "magnetic_order": "none"}, "notes_on_the_results": {"notes": ["Every transition is moved up by 0.87 eV, which makes the least direct gap 5.00 eV, as in HSE06. The band gap in HSE06 is 4.95 eV, and without phonons nothing is absorbed between the two.", "The transition across r²SCAN's least direct gap, at Γ, is forbidden or nearly so: its Kane energy 2|p|²/m is under 0.01 eV. The first transition at that point whose mean Kane energy is 1 eV or more lies 0.40 eV higher.", "The polarisations' onsets lie close together: their spread, from where one reaches 1 per μm to where all do, is 0.06 eV.", "Up to 12 eV, the mean ε₂, smoothed by 0.1 eV, has peaks of 7.1 at 5.4 eV, 3.0 at 9.2 eV and 2.7 at 11.0 eV.", "The onsets share the error of HSE06's gap. In our tests on crystals other than halides to which it gave 4 to 6 eV, HSE06 missed 14 measured band gaps by 0.4 eV on average, nearly always too narrow, and 28 edges of absorption by as much, either way.", "The remaining notes are on the crystal's structure and ground state.", "The crystal lies 47 meV per atom above another structure of this formula, one built by analogy with a form of Ce₂C₃N₆, in space group C2/m."]}, "run_times": {"this_property": ["HSE06 single point with band energies (22 atoms, 16 k-points, bands at 3 k-points): 24 s on 16 vCPUs (AMD EPYC).", "r²SCAN single point with independent-particle optics (22 atoms, 49 k-points, 195 bands, k·p interpolation between the k-points): 70 s on 4 vCPUs (AMD EPYC).", "r²SCAN single point with independent-particle optics (22 atoms, 49 k-points, 1 k-point for the optics, 92 empty bands): 20 s on 4 vCPUs (AMD EPYC).", "Together these used 12 vCPU-minutes."]}}